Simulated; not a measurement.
{"formula": "NaTlSrI4", "space_group": "Imma", "property": "electric field gradients and quadrupole couplings", "method": {"name": "r²SCAN+rVV10", "program": "dft", "known_error": "In our tests on 74 crystals, 83 quadrupole couplings of various elements lay typically 10% from the measured ones, and within 25% four times in five, though small ones can be far off."}, "notes": ["The gradients are for atoms at rest. Vzz is the tensor's principal value of largest size. A coupling is the size of eQVzz/h, for the isotope's tabulated quadrupole moment Q (Stone, IAEA, INDC(NDS)-0833, 2021). A site's number counts its element's sites in the structure's order.", "Spin–orbit coupling is left out, which can move the gradients at and beside Tl and I. In our tests it moved some heavy elements' by next to nothing, and Bi's in Bi₂Se₃ by over half.", "We haven't compared a gradient at Tl with measurement, so the known error doesn't cover it.", "The remaining notes are on the crystal's structure and ground state.", "Without spin–orbit coupling, the gap in r²SCAN+rVV10 of a halide of Tl or Pb is typically about 10% too narrow.", "With spin–orbit coupling a gap in r²SCAN+rVV10 is usually too narrow, so it needn't be nearer the real one than the gap without."], "caution": "Some of these results are doubtful; see the notes after them.", "values": {"sites": {"Na": {"Vzz_1e21_V_per_m2": 0.52, "asymmetry": 0.89, "isotope": "23Na", "quadrupole_coupling_size_MHz": 1.31, "highest_NQR_line_MHz": 0.734}, "Tl": {"Vzz_1e21_V_per_m2": 11.4, "asymmetry": 0.4}, "Sr": {"Vzz_1e21_V_per_m2": 4.31, "asymmetry": 0.62, "isotope": "87Sr", "quadrupole_coupling_size_MHz": 31.8, "highest_NQR_line_MHz": 5.13}, "I1": {"Vzz_1e21_V_per_m2": 3.19, "asymmetry": 0.93, "Vzz_axis": "towards a neighbouring Sr", "isotope": "127I", "quadrupole_coupling_size_MHz": 53.1, "highest_NQR_line_MHz": 14.2}, "I2": {"Vzz_1e21_V_per_m2": 4.53, "asymmetry": 0.89, "Vzz_axis": "along b", "isotope": "127I", "quadrupole_coupling_size_MHz": 75.4, "highest_NQR_line_MHz": 20.3}}}, "structure": {"cell": {"a": 10.726, "b": 10.426, "c": 10.404}, "sites": [["Na", "4c", 0.25, 0.25, 0.25], ["Tl", "4e", 0, 0.25, 0.5996], ["Sr", "4a", 0, 0, 0], ["I", "8h", 0, 0.0611, 0.3022], ["I", "8i", 0.1884, 0.25, -0.0455]], "relaxed_in": "r²SCAN+rVV10", "starting_structure": "a calculated one from the Alexandria database"}, "ground_state": {"method": "r²SCAN+rVV10", "program": "dft", "energy_above_hull_meV_per_atom": 53, "magnetic_order": "none"}, "notes_on_the_results": {"notes": ["By Löwdin's projections, I1's p orbital along the axis of Vzz holds 1.78 electrons, and the two across it 1.83 each on average; I2's p orbital along the axis of Vzz holds 1.81 electrons, and the two across it 1.80 each on average. These counts move charge from anions to cations, so they compare only between sites with like neighbours, and to about 0.03 electron. In our tests an imbalance of under 0.2 electron followed the gradient poorly.", "Where the asymmetry is near 1, Vzz's sign and axis say little.", "The remaining notes are on the crystal's structure and ground state.", "The crystal's relaxation moved far from the starting structure."]}, "run_times": {"this_property": ["r²SCAN+rVV10 single point with electric field gradients (14 atoms, 72 k-points): 72 s on 4 vCPUs (Intel Xeon).", "r²SCAN+rVV10 single point (14 atoms, 72 k-points): 1.7 min on 4 vCPUs (Intel Xeon).", "Together these used 12 vCPU-minutes."]}}